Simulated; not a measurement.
{"formula": "BaTiO3", "space_group": "P4mm", "property": "phonon spectrum", "method": {"name": "harmonic phonons by finite displacements in r²SCAN", "program": "Our DFT code for the forces and phonopy 4.13 for the interpolation, with our own scripts for the force constants and sums", "known_error": "In our tests of r²SCAN, 11 of 136 crystals with a measured structure had an imaginary mode, and in 7 crystals whose lowest mode was at 20i to 73i cm⁻¹, VASP's lay within 9 cm⁻¹ of it."}, "notes": ["The force constants are from frozen waves at 10 distinct wavevectors, on a superlattice that is at least 13 Å across.", "The LO–TO splitting is from Born charges and ε∞ found by perturbation theory in our DFT code with r²SCAN.", "The optical frequencies at Γ are without the shift of the longitudinal modes.", "The zone's boundary is listed only where a wave doubles the cell.", "The dispersion's lines are in the reciprocal axes of the conventional cell, and run from Γ up to the wave that doubles the primitive cell. A point with * is interpolated, which is least sure for the lowest branches, and can make a real mode imaginary. At ζ = 0 the longitudinal modes have their shift for that direction.", "A negative frequency is an imaginary one.", "The remaining notes are on the crystal's structure and ground state.", "The gap in r²SCAN is typically 20 to 30% too narrow, by our tests."], "caution": "Some of these results are doubtful; see the notes after them.", "structure": {"cell": {"a": 3.972, "c": 4.113}, "sites": [["Ba", "1a", 0, 0, 0], ["Ti", "1b", 0.5, 0.5, 0.4819], ["O", "1b", 0.5, 0.5, 0.0391], ["O", "2c", 0.5, 0, 0.5221]], "relaxed_in": "r²SCAN", "starting_structure": "a measured one from the Crystallography Open Database"}, "values": {"has_imaginary_modes": true, "most_imaginary_frequency_cm-1": -129, "most_imaginary_at": "Γ", "highest_frequency_cm-1": 779, "optical_frequencies_at_gamma_cm-1": [-129, -129, 167, 176, 176, 294, 305, 305, 358, 472, 472, 552], "highest_longitudinal_frequency_at_gamma_cm-1": 739, "frequencies_at_zone_boundary_cm-1": {"Z": [-109, -109, 112, 112, 149, 191, 191, 220, 321, 336, 336, 448, 448, 490, 767], "X": [-72, 105, 110, 150, 191, 224, 274, 316, 344, 349, 350, 434, 520, 532, 667], "R": [-67, 102, 102, 108, 206, 226, 288, 330, 356, 356, 374, 448, 470, 554, 761], "M": [103, 110, 110, 197, 259, 277, 277, 348, 348, 385, 445, 445, 477, 510, 724], "A": [126, 134, 134, 178, 186, 186, 238, 368, 395, 395, 426, 426, 440, 580, 778]}, "dispersion_cm-1": {"(ζ, 0, 0)": {"ζ = 0": [-129, 0, 0, 0, 167, 171, 176, 294, 303, 305, 358, 458, 472, 552, 672], "ζ = 1/8*": [-115, 45, 48, 71, 170, 179, 188, 296, 309, 311, 359, 466, 467, 548, 681], "ζ = 1/4*": [-89, 79, 89, 117, 178, 193, 226, 303, 321, 325, 360, 456, 487, 540, 691], "ζ = 3/8*": [-75, 99, 107, 142, 187, 214, 260, 312, 336, 339, 356, 441, 511, 531, 680], "ζ = 1/2": [-72, 105, 110, 150, 191, 224, 274, 316, 344, 349, 350, 434, 520, 532, 667]}, "(ζ, ζ, 0)": {"ζ = 0": [-129, 0, 0, 0, 167, 171, 176, 294, 303, 305, 358, 458, 472, 552, 672], "ζ = 1/8*": [49, 61, 92, 98, 174, 186, 194, 294, 311, 324, 360, 466, 472, 545, 680], "ζ = 1/4": [85, 96, 123, 201, 209, 245, 261, 289, 333, 352, 367, 454, 491, 527, 699], "ζ = 3/8*": [103, 104, 117, 214, 239, 272, 278, 335, 347, 370, 412, 443, 491, 513, 717], "ζ = 1/2": [103, 110, 110, 197, 259, 277, 277, 348, 348, 385, 445, 445, 477, 510, 724]}, "(0, 0, ζ)": {"ζ = 0": [-129, -129, 0, 0, 0, 176, 176, 195, 294, 305, 305, 470, 472, 472, 739], "ζ = 1/8*": [-124, -124, 44, 44, 58, 176, 176, 195, 298, 309, 309, 469, 469, 472, 749], "ζ = 1/4*": [-116, -116, 83, 83, 107, 179, 179, 201, 308, 319, 319, 462, 462, 479, 765], "ζ = 3/8*": [-110, -110, 105, 105, 139, 186, 186, 213, 317, 331, 331, 453, 453, 486, 769], "ζ = 1/2": [-109, -109, 112, 112, 149, 191, 191, 220, 321, 336, 336, 448, 448, 490, 767]}}, "density_of_states": {"bin_width_cm-1": 40, "percent_of_modes": [0, 2, 15, 4, 7, 10, 8, 6, 9, 7, 7, 6, 4, 5, 1, 0, 0, 2, 3, 2], "percent_imaginary": 1.8}, "mean_frequency_cm-1": null, "zero_point_energy_meV_per_atom": null, "vibrational_entropy_J_per_K_mol_atoms": null, "isochoric_heat_capacity_J_per_K_mol_atoms": null}, "measured": ["The measured highest Raman-active phonon that isn't an LO mode is 515 cm⁻¹, by Raman scattering, on a single crystal (Zhang et al., arXiv:2511.14974, 2025).", "A measured frequency includes anharmonicity, which a harmonic one leaves out, and a mode that the measurement doesn't see can lie higher.", "Measured: highest zone-centre phonon 519 cm⁻¹ (polycrystal, Raman).", "Measured: highest zone-centre phonon 515 cm⁻¹ (single crystal, Raman)."], "ground_state": {"method": "r²SCAN", "program": "our DFT code", "energy_above_hull_meV_per_atom": 0, "magnetic_order": "none"}, "notes_on_the_results": {"notes": ["There are imaginary modes at 5 of the 10 wavevectors that were calculated. The lowest calculated mode is 129i cm⁻¹ at Γ. It has 54% of its kinetic energy on O and 46% on Ti, and moves the atoms mostly perpendicular to c. O moves furthest. So the crystal would distort at 0 K, unless zero-point motion prevents it. Heat can make such a structure stable, which harmonic phonons can't show.", "The sums over the modes don't count as values, since they need every mode to be real. With every imaginary mode, which is 1.8% of all, taken as a real one of the same size, the sums over the zone give a mean frequency of 313 cm⁻¹, a zero-point energy of 58.3 meV per atom, and at 298 K an entropy of 22.1 and a heat capacity of 20.2 J/(K·mol of atoms). The lowest gap in the spectrum runs from 580 to 667 cm⁻¹."]}, "run_times": {"this_property": ["Our DFT code, r²SCAN single point, 9 runs (5 atoms, 8×8×8 k-mesh): 4 to 31 s each on 4 vCPUs (AMD EPYC), summing to 2.2 min.", "Our DFT code, r²SCAN single point, 48 runs: from 7 s (10 atoms, 256 k-points) to 27 s (20 atoms, 128 k-points) on 16 vCPUs, summing to 13 min.", "Our DFT code, r²SCAN DFPT permittivity and Born charges with their ground state (5 atoms, 250 k-points, 360-point k-mesh for the field's response in a reduced basis): 79 s on 4 vCPUs (AMD EPYC).", "phonopy, phonon spectrum and thermal properties from given force constants (5 atoms): 1 s on 4 vCPUs (AMD EPYC).", "phonopy, phonon density of states from given force constants (5 atoms): 2 s on 4 vCPUs (AMD EPYC).", "phonopy, phonon dispersion from given force constants (5 atoms): 1 s on 4 vCPUs (AMD EPYC).", "Together these used 3.6 vCPU-hours."]}}